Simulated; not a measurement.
{"formula": "Ba2SrUO6", "space_group": "P2_1/c", "property": "Seebeck coefficient against doping and temperature", "of": {"carriers": "holes"}, "method": {"name": "Boltzmann equation at a constant relaxation time, on HSE06's bands with spin–orbit coupling, as our own script fitted them to its levels and r²SCAN's", "program": "The DFT code and BoltzTraP2 26.3.1", "known_error": "In our only tests with gaps over 1 eV in r²SCAN, on three oxides and TiCoSb, whose gaps reach 2.2 eV, it fell short of all 14 measured coefficients, typically by a third. Our checks add no k-points between the lines that a note describes, so a value can occasionally be off by several times what they show, above all where many bands cross near an edge, as in a supercell."}, "notes": ["Each mass is that of one parabolic band with as many holes and the same conductivity or Seebeck coefficient.", "The values without an axis are for grains of all orientations side by side. In so low a symmetry the axes are the conductivity's principal ones, which are found anew at each doping and temperature.", "While one sign of carrier conducts, the coefficient depends on how the relaxation time changes with energy, and not on its length. The second set of values has scattering in proportion to the density of states, which in doped crystals missed measurements by more, nearly always falling short, and sometimes had the wrong sign.", "Doping only moves the Fermi level in the static crystal's bands, which is crude at 10²¹ per cm³. Phonon drag and polarons are left out, and whether the crystal can be so doped or so heated isn't calculated.", "The remaining notes are on the crystal's structure and ground state.", "Where empty 5f levels set the gap, that in r²SCAN can be far narrower than a hybrid functional's, and we haven't tested it against measurement.", "With spin–orbit coupling a gap in r²SCAN is usually too narrow, so it needn't be nearer the real one than the gap without."], "caution": "Some of these results are doubtful; see the notes after them.", "structure": {"cell": {"a": 6.254, "b": 6.301, "c": 10.81, "beta": 125.09}, "sites": [["Ba", "4e", 0.2578, 0.0336, 0.7491], ["Sr", "2a", 0, 0, 0], ["U", "2d", 0.5, 0, 0.5], ["O", "4e", 0.1845, 0.0302, 0.2732], ["O", "4e", 0.2782, 0.6914, 0.043], ["O", "4e", 0.3634, 0.2343, 0.0524]], "relaxed_in": "r²SCAN", "starting_structure": "a calculated one from the Materials Project"}, "values": {"net_doping_per_cm3": [1e+18, 1e+19, 1e+20, 1e+21], "seebeck_coefficient_microvolt_per_K": {"300 K": [735, 537, 343, 165], "600 K": [811, 612, 414, 218], "900 K": [839, 640, 442, 243]}, "seebeck_coefficient_with_scattering_by_density_of_states_microvolt_per_K": {"300 K": [634, 436, 244, 93], "600 K": [758, 559, 362, 178], "900 K": [814, 616, 418, 225]}, "seebeck_coefficient_by_axis_microvolt_per_K": {"best conducting": {"300 K": [737, 539, 344, 165], "600 K": [809, 611, 413, 216], "900 K": [837, 638, 440, 240]}, "second": {"300 K": [731, 533, 339, 165], "600 K": [810, 612, 414, 218], "900 K": [839, 641, 442, 244]}, "third": {"300 K": [738, 540, 345, 165], "600 K": [812, 614, 416, 220], "900 K": [840, 642, 443, 244]}}, "conductivity_over_relaxation_time_1e18_per_ohm_m_s": {"300 K": [0.0069, 0.069, 0.67, 5.9], "600 K": [0.0046, 0.046, 0.45, 4.2], "900 K": [0.0035, 0.035, 0.34, 3.3]}, "conductivity_over_relaxation_time_by_axis_1e18_per_ohm_m_s": {"best conducting": {"300 K": [0.0074, 0.074, 0.73, 6.4], "600 K": [0.0049, 0.049, 0.49, 4.5], "900 K": [0.0037, 0.037, 0.37, 3.5]}, "second": {"300 K": [0.0068, 0.068, 0.67, 5.7], "600 K": [0.0045, 0.045, 0.44, 4.1], "900 K": [0.0034, 0.034, 0.34, 3.2]}, "third": {"300 K": [0.0065, 0.064, 0.63, 5.6], "600 K": [0.0043, 0.043, 0.43, 4.0], "900 K": [0.0033, 0.033, 0.33, 3.1]}}, "fermi_level_below_the_valence_band_top_eV": {"300 K": [-0.15, -0.09, -0.03, 0.04], "600 K": [-0.37, -0.26, -0.14, -0.01], "900 K": [-0.61, -0.44, -0.26, -0.07]}, "conductivity_mass_in_electron_masses": {"300 K": [4.1, 4.1, 4.2, 4.8], "600 K": [6.2, 6.2, 6.2, 6.7], "900 K": [8.1, 8.1, 8.2, 8.6]}, "seebeck_mass_in_electron_masses": {"300 K": [6.5, 6.5, 6.6, 7.0], "600 K": [5.8, 5.8, 5.8, 5.6], "900 K": [4.8, 4.8, 4.8, 4.6]}, "highest_power_factor_over_relaxation_time_1e10_W_per_m_K2_s": {"300 K": 16, "600 K": 20, "900 K": 19}, "doping_at_that_power_factor_per_cm3": {"300 K": 1e+21, "600 K": 1e+21, "900 K": 1e+21}, "seebeck_coefficient_at_that_power_factor_microvolt_per_K": {"300 K": 165, "600 K": 218, "900 K": 243}, "gap_of_these_bands_eV": 3.82}, "ground_state": {"method": "r²SCAN", "program": "dft", "energy_above_hull_meV_per_atom": 0, "magnetic_order": "none"}, "notes_on_the_results": {"notes": ["Those differ slightly, which adds to the error of any difference between the runs, and can by itself fail a check.", "The bands are r²SCAN's, corrected by a fit to HSE06's own levels at 36 k-points. Near the edges the fit misses a point that is left out of it by about 2 meV, on average.", "The bands have a gap of 3.82 eV, against a gap of 2.18 eV in r²SCAN with spin–orbit coupling. HSE06 places f bands only roughly, so these results would be unreliable if the narrow f bands of U lay near a band edge, which this calculation doesn't tell.", "Within 0.3 eV of their top, the valence bands have maxima at the zone-boundary point k = (0.5, 0.5, −0.5) (one valley), at Γ (one valley), at Γ (one valley, 0.03 eV lower), at Γ (one valley, 0.06 eV lower) and further off at other points. Here k is in the reciprocal axes of the conventional cell. Valleys with a barrier of under 15 meV between them count as one. Where two bands cross, the interpolation can make the crossing look like a valley.", "The sums count the calculated bands' states within 1.2 eV of the band edges, with BoltzTraP2's limit on the Fermi function's argument (fd._FD_XMAX) set to 60. For the second set, our script finds the mean squared velocity at each energy in bins of 0.005 meV, on up to eight randomly shifted k-meshes.", "BoltzTraP2 interpolated the bands from 250 k-points that symmetry leaves distinct, and misses further points near the edges by about 1 meV. The crystal's lattice planes lie up to 8.8 Å apart, so each k-point near a band edge was put on a line of 16 across the zone, at right angles to those planes. As a check, the sums were repeated with lines of half as many, and with a Fourier series that is smoother from one line to the next, each time with other random shifts. That changes the given tables of Seebeck coefficients and conductivities by 1% or less, with a coefficient's size taken as at least 86 μV/K and at most 500.", "The highest power factor is sought among the dopings of 10¹⁷ to 10²¹ per cm³ that give the coefficient the carriers' own sign, and leave the Fermi level within 0.5 eV of the gap. At 300, 600 and 900 K it is still rising at one of those limits."]}, "run_times": {"this_property": ["r²SCAN+SOC single point with band energies, 4 runs (20 atoms, 36 k-points): from 18 s (bands at 6 k-points) to 59 s (bands at 66 k-points) on 16 vCPUs (AMD EPYC), summing to 2.3 min.", "Gaussian-process model of a hybrid's correction to the bands, 3 runs: 1 to 2 s each on 4 vCPUs (AMD EPYC), summing to 5 s.", "HSE06+SOC single point with band energies, 3 runs (20 atoms, 12 k-points, light settings): from 14 min (bands at 9 k-points) to 18 min (bands at 12 k-points) on 32 vCPUs (AMD EPYC), summing to 46 min.", "r²SCAN+SOC single point with band energies, 2 runs (20 atoms, 36 k-points, bands at 91 k-points): 3.9 to 14 min each on 16 vCPUs (Intel Xeon).", "BoltzTraP2, band interpolation and Boltzmann transport, 3 runs (20 atoms, 20 bands): from 25 s (130 irreducible k-points) to 26 s (250 irreducible k-points) on 4 vCPUs (Intel Xeon), summing to 77 s.", "BoltzTraP2, band interpolation and search for valleys (20 atoms, 20 bands, 74 irreducible k-points): 3 s on 4 vCPUs (Intel Xeon).", "Together these used 30 vCPU-hours."]}}